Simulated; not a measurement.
{"formula": "SnPO3F", "space_group": "P2_1/c", "property": "point defect", "of": {"defect": "Cl on O's site", "site": ["O", "4e", 0.2401, 0.5752, 0.9829]}, "method": {"name": "HSE06 supercell at one k-point, with the atoms held where r²SCAN+rVV10 left them after a search in PBEsol, and corrected for its size", "program": "VASP 6.6.1, with our DFT code for the band gap and the permittivities, and pydefect 0.10.1 for the correction", "known_error": "Twenty donors' levels were 0.13 eV from measured ones on average, but the eight deeper than 0.1 eV were 0.3 off and the worst 1.2."}, "notes": ["Only the nearest neighbours are listed, so longer bonds may be left out.", "The remaining notes are on the crystal's structure and ground state.", "The gap in r²SCAN+rVV10 is typically 20 to 30% too narrow, by our tests."], "caution": "Some of these results are doubtful; see the notes after them.", "structure": {"cell": {"a": 4.623, "b": 12.443, "c": 6.099, "beta": 98.1}, "sites": [["Sn", "4e", 0.0289, 0.1249, 0.2655], ["P", "4e", 0.4029, 0.6483, 0.8419], ["O", "4e", 0.2132, 0.7302, 0.7071], ["O", "4e", 0.2401, 0.5752, 0.9829], ["O", "4e", 0.3138, 0.1948, 0.5387], ["F", "4e", 0.4998, 0.5718, 0.6614]], "relaxed_in": "r²SCAN+rVV10", "starting_structure": "a calculated one from the Materials Project"}, "values": {"host_band_gap_eV": 4.45, "stable_charges": [1, -1], "transition_levels": [{"charges": "+1/-1", "above_valence_band_eV": 2.72, "below_conduction_band_eV": 1.73}]}, "ground_state": {"method": "r²SCAN+rVV10", "program": "our DFT code", "energy_above_hull_meV_per_atom": 0, "magnetic_order": "none"}, "notes_on_the_results": {"notes": ["Charges from +1 to −1 were calculated, in a supercell of 96 atoms whose images lie 10.3 Å apart. There, at one mean-value k-point, away from Γ, VASP relaxed twelve defect structures with PBEsol, and then, with r²SCAN+rVV10, the best at each charge that the defect held. A relaxation stops, often at its first step in the second functional, once it is predicted to gain under 4 meV more in the first or 8 meV in the second, and that gain is counted. One that runs out of steps may have up to 50 meV left. The size correction (after Kumagai and Oba) uses a static permittivity of 7.8 to 8.9 by axis. Of three sites it is on the one that is lowest at a charge of +1, by 0.24 and 0.32 eV in PBEsol. Its other charges were started only there, and on another site its levels may differ.", "VASP then ran HSE06 on three of the defect's structures and on the perfect cell, with the atoms held. Those are the states that were stable in r²SCAN or might become so, and the hybrid hasn't tested any other charge. The valence-band top is the perfect cell's highest level, moved by r²SCAN's step from its k-point to the true top, and the gap of 4.5 eV is HSE06's by our DFT code. These values leave out spin–orbit coupling, which narrows the ground state's gap by 0.02 eV.", "As the Fermi level rises through the gap, the defect's charge goes from +1 to −1. (+1/−1) lies 2.72 eV above the valence-band top and 1.73 eV below the conduction-band bottom. It takes more than one electron at once (negative U), and there the charge 0 lies 0.65 eV higher.", "Counting from the valence-band top, the study from r²SCAN+rVV10's energies, in the same gap, has (+1/−1) at 2.64 eV.", "At a charge of +1, it has 1 P at 1.99 Å, where O had 1 P at 1.52 Å, and one Sn atom has moved 0.8 Å away from the defect's site. At a charge of −1, it has 1 Sn at 2.45 Å, 1 F at 2.73 Å, 1 P at 2.92 Å and 2 O at 2.96 Å, where O had 1 P at 1.52 Å, 1 Sn at 2.20 Å and 2 O at 2.79 to 2.93 Å, and lies 1.1 Å off the site, and one F atom has moved 1.1 Å away from the defect's site.", "HSE06 often makes so wide a gap too narrow, by a few tenths of an eV or, in the widest, by over 2 eV, so levels may lie further from one edge or both than is given, and one just inside the true gap may be missed."]}, "run_times": {"this_property": ["Our DFT code, r²SCAN single point (24 atoms, 24 k-points): 14 s on 4 vCPUs (AMD EPYC).", "Our DFT code, r²SCAN single point (24 atoms, 112 k-points): 11 s on 16 vCPUs (AMD EPYC).", "Our DFT code, r²SCAN single point with band energies, 3 runs (24 atoms): from 7 s (24 k-points, bands at 24 k-points) to 13 s (56 k-points, bands at 4 k-points) on 16 vCPUs (AMD EPYC), summing to 33 s.", "Our DFT code, HSE06 single point with band energies (24 atoms, 18 k-points, bands at 1 k-point): 2.1 min on 16 vCPUs (AMD EPYC).", "Our DFT code, r²SCAN DFPT Γ-point phonons, permittivity and Born charges with their ground state (24 atoms, 24 k-points, further k-points of its own for the field's response): 65 s on 16 vCPUs (AMD EPYC).", "pydefect, finite-size charge corrections, 13 runs: 2 to 3 s each on 4 vCPUs (AMD EPYC), summing to 34 s.", "Its runs, timed or not, include those on the perfect crystal, and the semilocal search for the defect's structures."]}}